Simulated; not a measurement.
{"formula": "La2Pd2In", "space_group": "P4/mbm", "property": "plasma frequency and Fermi velocity", "method": {"name": "r²SCAN", "program": "The DFT code and BoltzTraP2 26.3.1", "known_error": "In our tests on 28 metals, its plasma frequencies missed the measured ones by 13% in the median and were mostly too high, most of all in the magnets Fe and FeSn, at 1.7 and 2.6 times the measured."}, "notes": ["BoltzTraP2 interpolated the bands from 567 irreducible k-points. The sums over the Fermi surface are at 300 K, without spin–orbit coupling. The plasma frequency is Drude's, unscreened. All electrons are taken to have one mean free path λ, which isn't calculated. Correlations that make electrons heavier are left out."], "caution": "The crystal's structure or ground state is in some doubt; see the notes after the results.", "structure": {"cell": {"a": 7.924, "c": 3.959}, "sites": [["La", "4g", 0.1768, 0.6768, 0], ["Pd", "4h", 0.3725, 0.8725, 0.5], ["In", "2b", 0, 0, 0.5]], "relaxed_in": "r²SCAN", "starting_structure": "a calculated one from the Materials Project"}, "values": {"plasma_frequency_eV": 3.4, "rms_fermi_velocity_1e5_m_per_s": 4.04, "resistivity_times_mean_free_path_1e-16_ohm_m2": 18.7, "lowest_plasma_frequency_eV": 3.24, "highest_plasma_frequency_eV": 3.69, "resistivity_times_mean_free_path_along_best_axis_1e-16_ohm_m2": 17.5, "resistivity_times_mean_free_path_along_worst_axis_1e-16_ohm_m2": 19.4}, "ground_state": {"method": "r²SCAN", "program": "dft", "energy_above_hull_meV_per_atom": 0, "magnetic_order": "none"}, "notes_on_the_results": {"notes": ["The plasma frequency is 3.24 eV in the ab plane and 3.69 along c, with a root mean square of 3.40.", "The resistivity times λ is 19.4 × 10⁻¹⁶ Ω m² in the ab plane and 17.5 along c, with a harmonic mean of 18.7.", "The remaining notes are on the crystal's structure and ground state.", "Learned potentials relaxed some other structures of this formula and put them higher, and DFT didn't calculate them, so one may still be lower."]}, "run_times": {"this_property": ["r²SCAN single point with band energies (10 atoms, 180 k-points, bands at 42 k-points): 28 s on 4 vCPUs (Intel Xeon).", "r²SCAN single point with band energies, 6 runs (10 atoms, 180 k-points): from 13 s (bands at 96 k-points) to 27 s (bands at 567 k-points) on 16 vCPUs (AMD EPYC), summing to 1.9 min.", "BoltzTraP2, band interpolation and Boltzmann transport, 4 runs (10 atoms, 8 bands): from 4 s (42 irreducible k-points) to 7 s (567 irreducible k-points) on 4 vCPUs (AMD EPYC), summing to 21 s.", "Together these used 34 vCPU-minutes."]}}